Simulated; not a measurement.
{"material": "amorphous Si₇₈N₁₇O₅ at 2.291 g/cm³", "family": "covalent amorphous films", "design": {"base": "Si", "second": "O", "second_percent": 5, "third": "N", "third_percent": 17, "fourth": null, "fourth_percent": 0, "packing": 92}, "nominal_atomic_percent": {"N": 17.0, "O": 5.0, "Si": 78.0}, "method": "One cell of this glass, which learned potentials quenched from the melt and DFT then relaxed. One cell's values scatter about the glass's. Springs hindered gas molecules from forming while it was hot, and where there is Si they also hinder any O from bonding to C or H. The density is an input. So fast a quench leaves far more dangling bonds than a real film has, and the composition may really crystallise or unmix. VASP then calculated the cells in r²SCAN+rVV10 at one k-point, without spin. A cell counts as relaxed if no force is over 0.15 eV/Å. A learned potential proposes how the ions follow a strain or a field, and directions in which it slides are pinned. That can leave one cell's modulus a fifth too high. The moduli are Voigt's averages, an upper bound. Neighbours are counted within 0.4 Å of the sum of their covalent radii but not across four-membered rings, and their means are over the atoms other than hydrogen. The mean bond length averages each kind of bond's median, and leaves out bonds to hydrogen. The formation energy is from the elements' crystals and molecules, whose runs had their own cutoff and k-meshes, with no correction. The electrons' responses are plain r²SCAN's. The spectrum is of independent electrons on a finer mesh, with the empty bands raised by HSE06's shift. The index is at 633 nm, from ε∞ in a finite field, with that spectrum's dispersion. A defect's absorption can pull a cell's index below √ε∞.", "check_against_measurements": {"summary": "Against measurements on deposited films, at their measured densities, this method's mean error, and its root-mean-square error in a change, were: Young's modulus 15% high and 31% (9 cases, and 4 with no value); index 31% high and 76% (10 cases, and 7 with no value); dielectric constant κ 4% low and 23% (13 cases, and 1 with no value). Over amorphous materials of all sorts, they were 1% high and 2% for 50 bond lengths, and 1% high and 13% for 53 coordination numbers. The index did no better than predicting no change. No formation energy or thermal conductivity was compared.", "properties": {"Young's modulus": {"bar": "missed, with an error in a change of 31%, against a bar of 22% and 143% for predicting no change", "least_change_taken_as_resolved": "37%"}, "dielectric constant κ": {"bar": "missed, with an error in a change of 23%, against a bar of 15% and 40% for predicting no change", "least_change_taken_as_resolved": "27%"}, "mean bond length": {"bar": "missed, with an error in a change of 2.7% among films, against a bar of 2% and 22% for predicting no change", "least_change_taken_as_resolved": "4%"}, "mean coordination number": {"bar": "missed, with an error in a change of 13% (15% among films), against a bar of 10% and 69% for predicting no change", "least_change_taken_as_resolved": "17%"}}, "failed": {"refractive index": "an error in a change of 76%, against a bar of 3.5% and 18% for predicting no change"}}, "atoms_in_the_cell": {"N": 16, "O": 5, "Si": 76}, "density_g_per_cm3": 2.291, "youngs_modulus_gpa": 117.189, "mean_coordination": 3.67, "mean_bond_length_angstrom": 2.178, "formation_energy_ev_per_atom": -0.255, "pressure_gpa": -2.972, "bulk_modulus_gpa": 64.553, "shear_modulus_gpa": 48.933, "hse06_gap_between_levels_at_gamma_ev": 0.476, "failures": ["It gave no response to a field. Its gap in r²SCAN is under 0.25 eV, which is too narrow for a finite field."], "structure_from_the_learned_potential": {"cubic_cell_side_angstrom": 12.091, "positions_angstrom": {"N": [[10.167, 4.85, 8.316], [3.856, 9.025, 10.885], [7.813, 3.636, 4.551], [7.102, 6.22, 5.177], [5.182, 6.992, 6.959], [11.266, 3.031, 6.449], [7.355, 5.735, 8.217], [5.832, 4.155, 6.579], [6.379, 1.582, 5.821], [11.149, 4.889, 1.885], [10.161, 1.91, 3.953], [9.34, 7.479, 7.482], [9.74, 5.372, 5.649], [8.627, 5.633, 2.887], [9.018, 2.893, 2.04], [8.559, 2.957, 6.988]], "O": [[11.562, 10.483, 10.46], [12.024, 11.378, 0.807], [0.429, 8.787, 12.024], [1.989, 10.89, 11.485], [4.278, 3.933, 3.462]], "Si": [[3.042, 6.222, 9.146], [10.424, 6.982, 6.195], [4.618, 7.95, 9.722], [0.435, 2.761, 7.668], [6.604, 0.857, 4.238], [7.272, 3.588, 11.054], [3.412, 6.981, 6.918], [9.207, 4.69, 11.616], [9.555, 6.867, 10.841], [6.158, 6.855, 3.785], [8.402, 5.256, 4.544], [10.513, 12.082, 1.002], [10.875, 3.138, 11.179], [9.032, 6.189, 8.609], [1.847, 8.855, 6.981], [3.215, 2.735, 2.935], [1.877, 5.717, 5.665], [8.925, 1.33, 7.476], [9.929, 4.053, 6.801], [7.09, 3.109, 6.022], [7.231, 0.297, 8.639], [7.21, 10.751, 4.619], [2.971, 5.959, 1.424], [11.585, 4.283, 9.252], [10.547, 1.972, 2.247], [9.406, 4.574, 1.777], [1.543, 6.538, 3.209], [10.642, 0.026, 6.525], [2.292, 3.422, 6.333], [8.323, 8.892, 7.548], [8.457, 2.357, 3.603], [9.167, 10.25, 1.306], [5.394, 1.079, 7.19], [2.371, 8.674, 3.394], [2.539, 11.986, 4.719], [11.337, 1.819, 5.176], [1.585, 2.026, 4.575], [4.478, 3.264, 7.329], [4.366, 0.662, 3.256], [10.095, 8.382, 2.528], [4.033, 7.936, 0.233], [8.038, 7.249, 2.385], [10.652, 11.602, 9.638], [4.946, 0.474, 11.442], [6.373, 5.796, 6.718], [9.232, 10.276, 5.785], [10.829, 8.908, 4.706], [4.579, 8.522, 4.183], [4.93, 5.163, 2.52], [0.467, 10.383, 11.727], [7.073, 10.405, 2.281], [0.433, 6.933, 7.259], [3.306, 10.651, 10.527], [0.734, 6.278, 9.593], [8.52, 10.436, 9.329], [6.383, 5.064, 9.544], [1.14, 9.885, 4.929], [4.186, 4.193, 9.43], [0.264, 0.29, 8.178], [2.261, 10.847, 8.292], [11.684, 6.559, 1.816], [5.826, 6.573, 11.357], [4.178, 9.413, 2.023], [12.005, 3.51, 1.16], [11.868, 7.308, 11.597], [7.262, 1.234, 10.782], [5.572, 4.365, 0.361], [9.713, 1.055, 11.135], [2.305, 3.682, 0.941], [5.866, 8.5, 7.625], [3.787, 11.573, 6.636], [7.731, 9.922, 11.576], [5.138, 11.486, 1.464], [5.317, 9.974, 5.864], [7.747, 7.641, 0.021], [3.951, 2.892, 11.474]]}}, "structure_relaxed_by_dft": {"cubic_cell_side_angstrom": 12.091, "positions_angstrom": {"N": [[10.172, 4.889, 8.3], [3.85, 9.017, 10.9], [7.849, 3.652, 4.548], [7.098, 6.225, 5.174], [5.18, 6.987, 6.991], [11.288, 3.069, 6.426], [7.366, 5.754, 8.229], [5.846, 4.166, 6.583], [6.396, 1.604, 5.807], [11.128, 4.882, 1.922], [10.147, 1.888, 3.939], [9.336, 7.504, 7.462], [9.745, 5.421, 5.635], [8.604, 5.69, 2.866], [9.02, 2.905, 2.031], [8.59, 2.979, 6.965]], "O": [[11.608, 10.458, 10.465], [12.002, 11.37, 0.818], [0.446, 8.764, 12.054], [2.006, 10.88, 11.545], [4.252, 3.845, 3.469]], "Si": [[3.015, 6.212, 9.098], [10.43, 7.019, 6.182], [4.586, 7.928, 9.738], [0.454, 2.805, 7.666], [6.577, 0.863, 4.227], [7.285, 3.58, 11.061], [3.415, 6.993, 6.885], [9.196, 4.716, 11.622], [9.527, 6.88, 10.85], [6.106, 6.782, 3.778], [8.41, 5.291, 4.517], [10.488, 12.074, 0.967], [10.87, 3.169, 11.176], [9.043, 6.222, 8.614], [1.872, 8.857, 6.975], [3.177, 2.683, 2.894], [1.89, 5.71, 5.639], [8.935, 1.401, 7.56], [9.956, 4.102, 6.776], [7.104, 3.132, 6.006], [7.213, 0.289, 8.618], [7.23, 10.777, 4.649], [2.962, 5.93, 1.43], [11.573, 4.309, 9.256], [10.546, 1.965, 2.223], [9.38, 4.607, 1.781], [1.539, 6.509, 3.217], [10.663, 0.063, 6.594], [2.317, 3.413, 6.297], [8.335, 8.929, 7.546], [8.451, 2.362, 3.585], [9.106, 10.264, 1.25], [5.413, 1.083, 7.178], [2.356, 8.652, 3.401], [2.535, 11.968, 4.727], [11.319, 1.83, 5.176], [1.564, 1.998, 4.555], [4.489, 3.271, 7.326], [4.353, 0.59, 3.205], [10.079, 8.407, 2.458], [4.022, 7.914, 0.238], [7.937, 7.367, 2.361], [10.698, 11.564, 9.636], [5.021, 0.403, 11.493], [6.384, 5.812, 6.722], [9.243, 10.336, 5.817], [10.801, 8.96, 4.662], [4.556, 8.474, 4.219], [4.904, 5.084, 2.543], [0.48, 10.363, 11.764], [7.112, 10.041, 2.427], [0.444, 6.941, 7.242], [3.315, 10.657, 10.572], [0.723, 6.311, 9.584], [8.543, 10.437, 9.344], [6.395, 5.069, 9.548], [1.125, 9.87, 4.935], [4.192, 4.215, 9.411], [0.322, 0.317, 8.213], [2.297, 10.845, 8.309], [11.667, 6.55, 1.84], [5.819, 6.551, 11.396], [4.179, 9.381, 2.049], [11.995, 3.522, 1.17], [11.863, 7.295, 11.608], [7.286, 1.231, 10.767], [5.57, 4.358, 0.367], [9.729, 1.085, 11.069], [2.281, 3.688, 0.908], [5.876, 8.502, 7.651], [3.798, 11.571, 6.634], [7.592, 10.024, 11.523], [5.302, 11.355, 1.5], [5.324, 9.966, 5.869], [7.715, 7.721, 12.087], [3.938, 2.899, 11.443]]}}, "run_times": ["melt and quenches on learned NEPs in LAMMPS, and an anneal on PET-MAD-S 1.6, 6 runs (97 to 104 atoms): 4,287 to 5,875 s each on 4 vCPUs (AMD EPYC).", "r²SCAN+rVV10 relaxation in VASP, 6 runs (97 to 104 atoms): 316 to 898 s each on 16 vCPUs (AMD EPYC, Intel Xeon).", "r²SCAN response to a field in VASP, 2 runs (97 to 104 atoms): 1,942 to 3,420 s each on 16 vCPUs (AMD EPYC).", "r²SCAN+rVV10 force constants in VASP, 2 runs (97 to 104 atoms): 561 to 817 s each on 16 vCPUs (AMD EPYC, Intel Xeon).", "r²SCAN+rVV10 elastic constants in VASP, 6 runs (97 to 104 atoms): 667 to 1,598 s each on 16 vCPUs (AMD EPYC, Intel Xeon).", "HSE06 levels in VASP, 4 runs (97 to 104 atoms): 93 to 152 s each on 16 vCPUs (Intel Xeon).", "r²SCAN optical spectrum in VASP, 4 runs (97 to 104 atoms): 320 to 524 s each on 16 vCPUs (Intel Xeon).", "r²SCAN response to a field in VASP, with no result, 2 runs: 55 to 107 s each on 16 vCPUs (AMD EPYC, Intel Xeon)."]}